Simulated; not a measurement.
{"formula": "TeSe", "space_group": "Fddd", "property": "spin–orbit splittings at the band edges", "method": {"name": "r²SCAN with spin–orbit coupling", "program": "dft", "known_error": "In our tests on 11 semiconductors with no atom heavier than tellurium, r²SCAN's split-off energies were typically 5% under the measured ones (in Carrier and Wei, arXiv:cond-mat/0403409), while its gaps are usually too narrow, and its spin splittings have had only one test against measurement (Sakano et al., arXiv:1205.3005)."}, "notes": ["The bands, and so the gap, were made self-consistent with spin–orbit coupling, with no atom moved.", "The crystal has an inversion, which with time reversal keeps every level twofold, so no band's spins are split.", "Coordinates of k are in the reciprocal axes of the conventional cell.", "The remaining notes are on the crystal's structure and ground state.", "Without spin–orbit coupling, a narrow gap in r²SCAN+rVV10 of a compound of Sb, Te, Hg or Tl can be too wide as well as too narrow."], "caution": "The crystal's structure or ground state is in some doubt; see the notes after the results.", "structure": {"origin_choice": 2, "cell": {"a": 4.807, "b": 13.389, "c": 20.463}, "sites": [["Te", "16f", 0.125, 0.2556, 0.125], ["Se", "16g", 0.125, 0.125, 0.2989]], "relaxed_in": "r²SCAN+rVV10", "starting_structure": "a calculated one from the Alexandria database"}, "values": {"r²SCAN_gap_without_the_coupling_eV": 0.59, "r²SCAN_gap_with_the_coupling_eV": 0.6, "valence_top_at": "Γ", "conduction_bottom_at": "near k = (0.11, 1, 1)", "valence_spin_splitting_meV": 0, "valence_spin_splitting_coefficient_α_eV_Å": 0, "conduction_spin_splitting_meV": 0, "conduction_spin_splitting_coefficient_α_eV_Å": 0}, "measured": ["Measured on Se0.5Te0.5 (alloy, P3121): optical gap 0.75 eV (approximate, nominal composition, optical absorption)."], "ground_state": {"method": "r²SCAN+rVV10", "program": "dft", "energy_above_hull_meV_per_atom": 185, "magnetic_order": "none"}, "notes_on_the_results": {"notes": ["Without the coupling, neither edge is a threefold level that lies clear of the other bands, so no split-off energy is given.", "The remaining notes are on the crystal's structure and ground state.", "The crystal's relaxation moved far from the starting structure.", "Another structure of this formula, one from the Materials Project in space group P1, lies 184 meV per atom below the crystal."]}, "run_times": {"this_property": ["r²SCAN single point, 2 runs (8 atoms): 6 s (45 k-points) and 16 s (162 k-points) on 4 vCPUs (Intel Xeon).", "r²SCAN single point with band energies (8 atoms, 80 k-points, bands at 83 k-points): 8 s on 16 vCPUs (AMD EPYC).", "r²SCAN single point with band energies, 3 runs (8 atoms, 80 k-points): from 12 s (bands at 16 k-points) to 19 s (bands at 40 k-points) on 4 vCPUs (Intel Xeon), summing to 43 s.", "r²SCAN+SOC single point with band energies (8 atoms, 48 k-points, with a search for the band edges over many further k-points): 13 s on 16 vCPUs (Intel Xeon).", "Together these used 9.9 vCPU-minutes."]}}